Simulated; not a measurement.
{"material": "Hf0.5Zr0.5O2 with N on 3.12% of the anion sites and compensating vacancies on 1.56% of the O sites, as a (001) film at -2% biaxial strain", "wanted": "its permittivity, stiffness and piezoelectric constants", "series": ["Hf0.5Zr0.5O2 with 2 N on anion sites and 1 anion vacancy, in a cell of 32 formula units, as a (001) film: the strain changes", "Fluorite oxides with 2 N on anion sites and 1 anion vacancy, in a cell of 32 formula units, as a (001) film at -2% strain: the host changes"], "method": "Plane-wave PAW DFT in our DFT code, at 0 K, in a neutral periodic cell of 32 formula units, Hf16Zr16O61N2, with a smooth cutoff centred at 570 eV (510 in HSE06). Structures were searched with the learned potential PET-MAD, and relaxed on the forces of r²SCAN+rVV10. The cations are in one fixed quasi-random arrangement. Vacancies and guest anions are on the lowest sites that a search of each stress-free phase found. The search for the tetragonal phase leans against forms in which Hf and Zr lose their eighth bond, so such a form can lie lower. The film is a bulk cell with no surfaces, whose plane is held at this strain from the same composition's stress-free polar phase (positive is tensile). It can stretch and shear out of that plane. The other phases are clamped to that plane, each in the lowest of the orientations that fit it best. One that wasn't found may last in an orientation that fits less well. Values in r²SCAN, PBEsol and LDA are each relaxed again in that functional, on its own lattice. Gaps are between the last filled and the first empty level on four k-points that include Γ, after a search for lower electronic states, and HSE06's are on the r²SCAN+rVV10 structures. Optical permittivities and Born charges are by perturbation theory, on k-points that our DFT code refines. The ions' harmonic response, the stiffness and the Berry phases are by finite differences on the k-point (¼, ¼, ¼).", "definitions": "Permittivities are relative and at fixed strain, stiffnesses are at fixed field, and piezoelectric constants are the proper ones. All are those of one domain, with no part from moving walls, hopping defects or a change of phase. Axes 1, 2 and 3 are x, y and z, which lie along or near each cell's a, b and c. In the polar phase a is the long axis, and c points along the polarisation as counted from the fluorite structure. The tetragonal phase has a cell like the fluorite's, and its fourfold axis is that of its largest shift, which is usually a. d33f is along the normal of the film, with the plane across it clamped. A mean is a third of the trace. Stiffnesses are the slopes of the stress in the strained state, and C13 is that of σ3. The effective polar frequency is that at which one vibration with all the Born charges' strength would give the ions' part of the permittivity. The shifts are means along axis 3, for a field or a strain along it, and linearity is tested only there. Coordinations are Hoppe's effective ones.", "known_errors": ["Mean errors of r²SCAN+rVV10 against measurements at room temperature, with marks that were set beforehand: monoclinic and polar fluorites' static permittivity, 17% on 4 values (mark 25%); bulk yttria-stabilised zirconia's static permittivity, 21% on 4 values (mark 20%) and 44% on 1 change with doping, which misses; doped tetragonal and cubic films' static permittivity, 41% on 6 values (mark 25%), which misses; yttria-stabilised zirconia's optical permittivity, 9% on 1 value (mark 10%).", "For HfO2 and its alloys alone, the sizes were off by these amounts: static permittivity −31 to +145% (8 values).", "For ZrO2 and its alloys alone, the sizes were off by these amounts: static permittivity −11 to +27% (6 values); optical permittivity +9% (1 value).", "Laboratories differ by up to about half on these permittivities. Stiffnesses, piezoelectric constants, strained films and uncompensated vacancies weren't checked against measurements.", "Against denser k-meshes, in one or two doped cells, the semilocal permittivities, stiffnesses and e33 moved by 0.2% at most, and the shears' e by under 2%, but the one k-point splits tetragonal HfO2's two equal principal values by up to 6%.", "In 16 polar cells VASP, along our DFT code's patterns of shifts, differed on average by 2.9% in the ions' part of ε33, 3.7% in e33 and 0.6% in C33.", "In 3 doped hafnias, the standard deviation between two or three quasi-random arrangements was 0 to 2% in the monoclinic phase's mean static permittivity, 1 to 5% in the polar one's, 18 to 39% in the tetragonal one's and 7 to 43% in e33.", "In 5 doped zirconias, the standard deviation between two or three quasi-random arrangements was 0 to 1% in the monoclinic phase's mean static permittivity, 1 to 10% in the polar one's, 2 to 7% in the tetragonal one's and 3 to 32% in e33."], "doubts": ["Some of these results are doubtful; see the notes after them."], "phases": {"polar orthorhombic (Pca2₁)": {"mean_static_permittivity": {"r²SCAN+rVV10": 21.3, "r²SCAN": 21.8, "PBEsol": 22.5, "LDA": 21.5}, "static_permittivity_normal_to_the_film": {"r²SCAN+rVV10": 23.4, "r²SCAN": 23.8, "PBEsol": 24.2, "LDA": 23.1}, "static_permittivity_11_22_33": {"r²SCAN+rVV10": [18.8, 21.7, 23.4], "r²SCAN": [19.2, 22.3, 23.8], "PBEsol": [19.8, 23.3, 24.2], "LDA": [18.9, 22.3, 23.1]}, "mean_optical_permittivity": {"r²SCAN+rVV10": 4.99, "r²SCAN": 4.96, "PBEsol": 5.43, "LDA": 5.43}, "e33_C_per_m2": {"r²SCAN+rVV10": -0.56, "r²SCAN": -0.39, "PBEsol": -0.51, "LDA": -0.71}, "e31_C_per_m2": {"r²SCAN+rVV10": -0.63, "r²SCAN": -0.75, "PBEsol": -0.6, "LDA": -0.42}, "e32_C_per_m2": {"r²SCAN+rVV10": -1.54, "r²SCAN": -1.47, "PBEsol": -1.46, "LDA": -1.47}, "e15_C_per_m2": {"r²SCAN+rVV10": 0.01, "r²SCAN": -0.01, "PBEsol": 0.02, "LDA": 0.06}, "e24_C_per_m2": {"r²SCAN+rVV10": 0.79, "r²SCAN": 0.78, "PBEsol": 0.83, "LDA": 0.86}, "d33f_pm_per_V": {"r²SCAN+rVV10": -1.3, "r²SCAN": -0.89, "PBEsol": -1.22, "LDA": -1.63}, "C11_C22_C33_GPa": {"r²SCAN+rVV10": [457, 408, 434], "r²SCAN": [446, 409, 434], "PBEsol": [439, 392, 418], "LDA": [465, 411, 438]}, "C23_C13_C12_GPa": {"r²SCAN+rVV10": [156, 144, 204], "r²SCAN": [155, 138, 197], "PBEsol": [153, 142, 198], "LDA": [162, 157, 216]}, "C44_C55_C66_GPa": {"r²SCAN+rVV10": [90, 100, 140], "r²SCAN": [89, 96, 137], "PBEsol": [83, 93, 133], "LDA": [87, 100, 141]}, "gap_eV": {"r²SCAN+rVV10": 3.77, "r²SCAN": 3.83, "PBEsol": 3.35, "LDA": 3.32, "HSE06": 4.76}, "lattice_constants_A": {"r²SCAN+rVV10": [5.143, 4.941, 5.15], "r²SCAN": [5.157, 4.952, 5.162], "PBEsol": [5.134, 4.935, 5.144], "LDA": [5.09, 4.899, 5.105]}, "what_explains_them_in_r²SCAN+rVV10": {"angles_deg": [90.0, 89.8, 90.0], "volume_per_cation_site_A3": 32.71, "density_g_per_cm3": 8.438, "by_element": {"Hf": {"coordination": 6.7, "bond_A": 2.118, "bader_charge_e": 2.71, "mean_born_charge_e": 5.22, "shift_against_O_pm_per_MV_per_cm": 0.72, "shift_against_O_pm_per_percent_of_strain": -0.63}, "Zr": {"coordination": 6.7, "bond_A": 2.127, "bader_charge_e": 2.67, "mean_born_charge_e": 5.29, "shift_against_O_pm_per_MV_per_cm": 0.78, "shift_against_O_pm_per_percent_of_strain": -0.68}, "O": {"coordination": 3.4, "bond_A": 2.121, "bader_charge_e": -1.35, "mean_born_charge_e": -2.65}, "N": {"coordination": 3.9, "bond_A": 2.116, "bader_charge_e": -1.7, "mean_born_charge_e": -3.13, "shift_against_O_pm_per_MV_per_cm": 0.43, "shift_against_O_pm_per_percent_of_strain": -0.6}}, "mean_stress_in_the_plane_GPa": -10.1, "anions'_mean_polar_shift_A": 0.287, "vacancies'_and_guest_anions'_sites": [{"what": "N", "bonded_sites": ["Hf", "Zr", "Zr", "Zr"], "nearest_vacancy_A": 4.2}, {"what": "N", "bonded_sites": ["Hf", "Hf", "Hf", "Zr"], "nearest_vacancy_A": 2.5}, {"what": "anion vacancy", "bonded_sites": ["Hf", "Zr", "Zr"]}], "effective_polar_frequency_per_cm": 330, "ions'_part_of_the_permittivity_33": {"linear": 18.4, "between fields of ±1 MV/cm": 18.4}, "with_the_ions_clamped": {"e33_C_per_m2": 0.65, "C33_GPa": 459}, "ions'_part_of_e33_C_per_m2": {"linear": -1.22, "between strains of ±0.5%": -1.22}}}, "tetragonal (P4₂/nmc)": {"orientation": "It has its fourfold axis in the film's plane.", "mean_static_permittivity": {"r²SCAN+rVV10": 38.0, "r²SCAN": 34.8, "PBEsol": 35.3, "LDA": 35.7}, "static_permittivity_normal_to_the_film": {"r²SCAN+rVV10": 55.1, "r²SCAN": 49.1, "PBEsol": 48.5, "LDA": 46.1}, "static_permittivity's_principal_values": {"r²SCAN+rVV10": [19.5, 38.9, 55.7], "r²SCAN": [19.9, 35.1, 49.3], "PBEsol": [21.2, 36.1, 48.6], "LDA": [20.6, 38.7, 47.7]}, "mean_optical_permittivity": {"r²SCAN+rVV10": 5.03, "r²SCAN": 5.0, "PBEsol": 5.48, "LDA": 5.54}, "gap_eV": {"r²SCAN+rVV10": 4.07, "r²SCAN": 4.06, "PBEsol": 3.57, "LDA": 3.48, "HSE06": 5.1}, "lattice_constants_A": {"r²SCAN+rVV10": [5.143, 4.941, 5.129], "r²SCAN": [5.157, 4.952, 5.152], "PBEsol": [5.134, 4.935, 5.131], "LDA": [5.09, 4.899, 5.059]}, "share_of_Hf_and_Zr_with_eight_bonds_of_those_that_vacancies_allow": {"r²SCAN+rVV10": 0.79, "r²SCAN": 0.54, "PBEsol": 0.64, "LDA": 0.96}, "what_explains_them_in_r²SCAN+rVV10": {"angles_deg": [88.7, 90.1, 90.0], "volume_per_cation_site_A3": 32.57, "density_g_per_cm3": 8.475, "by_element": {"Hf": {"coordination": 6.7, "bond_A": 2.123, "bader_charge_e": 2.72, "mean_born_charge_e": 5.28, "shift_against_O_pm_per_MV_per_cm": 2.5}, "Zr": {"coordination": 6.8, "bond_A": 2.149, "bader_charge_e": 2.68, "mean_born_charge_e": 5.38, "shift_against_O_pm_per_MV_per_cm": 1.79}, "O": {"coordination": 3.4, "bond_A": 2.136, "bader_charge_e": -1.36, "mean_born_charge_e": -2.69}, "N": {"coordination": 3.9, "bond_A": 2.146, "bader_charge_e": -1.76, "mean_born_charge_e": -3.3, "shift_against_O_pm_per_MV_per_cm": 1.46}}, "mean_stress_in_the_plane_GPa": -8.1, "anions'_mean_tetragonal_shift_along_a_b_c_A": [0.24, 0.0, 0.01], "vacancies'_and_guest_anions'_sites": [{"what": "N", "bonded_sites": ["Hf", "Hf", "Zr", "Zr"], "nearest_vacancy_A": 2.5}, {"what": "anion vacancy", "bonded_sites": ["Hf", "Hf", "Hf", "Zr"]}, {"what": "N", "bonded_sites": ["Hf", "Hf", "Zr", "Zr"], "nearest_vacancy_A": 2.6}], "effective_polar_frequency_per_cm": 233, "ions'_part_of_the_permittivity_33": {"linear": 49.9, "between fields of ±1 MV/cm": 52.8}}}, "monoclinic (P2₁/c)": {"orientation": "It has its long axis (when stress-free) along the film's normal and its twofold axis in the film's plane.", "mean_static_permittivity": {"r²SCAN+rVV10": 17.6, "r²SCAN": 17.9, "PBEsol": 18.4, "LDA": 17.6}, "static_permittivity_normal_to_the_film": {"r²SCAN+rVV10": 15.5, "r²SCAN": 15.8, "PBEsol": 16.1, "LDA": 15.4}, "static_permittivity's_principal_values": {"r²SCAN+rVV10": [15.2, 18.6, 19.0], "r²SCAN": [15.4, 19.0, 19.4], "PBEsol": [15.8, 19.4, 20.0], "LDA": [15.1, 18.5, 19.1]}, "mean_optical_permittivity": {"r²SCAN+rVV10": 4.84, "r²SCAN": 4.81, "PBEsol": 5.25, "LDA": 5.26}, "gap_eV": {"r²SCAN+rVV10": 3.92, "r²SCAN": 3.98, "PBEsol": 3.5, "LDA": 3.46, "HSE06": 4.9}, "lattice_constants_A": {"r²SCAN+rVV10": [5.143, 4.941, 5.366], "r²SCAN": [5.157, 4.952, 5.392], "PBEsol": [5.134, 4.935, 5.371], "LDA": [5.09, 4.899, 5.323]}, "what_explains_them_in_r²SCAN+rVV10": {"angles_deg": [98.1, 90.1, 90.0], "volume_per_cation_site_A3": 33.75, "density_g_per_cm3": 8.179, "by_element": {"Hf": {"coordination": 6.5, "bond_A": 2.106, "bader_charge_e": 2.7, "mean_born_charge_e": 5.14, "shift_against_O_pm_per_MV_per_cm": 0.4}, "Zr": {"coordination": 6.6, "bond_A": 2.123, "bader_charge_e": 2.66, "mean_born_charge_e": 5.25, "shift_against_O_pm_per_MV_per_cm": 0.44}, "O": {"coordination": 3.4, "bond_A": 2.114, "bader_charge_e": -1.35, "mean_born_charge_e": -2.62}, "N": {"coordination": 3.8, "bond_A": 2.118, "bader_charge_e": -1.73, "mean_born_charge_e": -3.14, "shift_against_O_pm_per_MV_per_cm": 0.07}}, "mean_stress_in_the_plane_GPa": -10.0, "vacancies'_and_guest_anions'_sites": [{"what": "N", "bonded_sites": ["Hf", "Hf", "Hf", "Zr"], "nearest_vacancy_A": 2.5}, {"what": "anion vacancy", "bonded_sites": ["Hf", "Hf", "Zr"]}, {"what": "N", "bonded_sites": ["Hf", "Hf", "Zr", "Zr"], "nearest_vacancy_A": 3.9}], "effective_polar_frequency_per_cm": 369, "ions'_part_of_the_permittivity_33": {"linear": 10.8, "between fields of ±1 MV/cm": 10.8}}}}, "changes": {"from": "Hf0.5Zr0.5O2 with N on 3.12% of the anion sites and compensating vacancies on 1.56% of the O sites, as a (001) film at 0% biaxial strain", "the polar phase's static permittivity normal to the film": {"r²SCAN+rVV10": -0.6, "r²SCAN": -0.9, "PBEsol": -0.7, "LDA": -0.4, "methods_agree_on_the_sign": "yes"}, "the polar phase's e33, in C/m²": {"r²SCAN+rVV10": 0.6, "r²SCAN": 0.63, "PBEsol": 0.59, "LDA": 0.55, "methods_agree_on_the_sign": "yes"}, "the polar phase's d33 with its plane clamped, in pm/V": {"r²SCAN+rVV10": 1.58, "r²SCAN": 1.65, "PBEsol": 1.63, "LDA": 1.51, "methods_agree_on_the_sign": "yes"}, "the tetragonal phase's static permittivity normal to the film, with its fourfold axis in the film's plane": {"r²SCAN+rVV10": -21.7, "r²SCAN": -100.0, "PBEsol": -29.1, "LDA": -15.7, "methods_agree_on_the_sign": "yes", "note": "In at least one method the other case's tetragonal cell is far from its pure phase."}, "the monoclinic phase's static permittivity normal to the film, with its long axis (when stress-free) along the film's normal and its twofold axis in the film's plane": {"r²SCAN+rVV10": -0.4, "r²SCAN": -0.5, "PBEsol": -0.5, "LDA": -0.3, "methods_agree_on_the_sign": "yes"}}, "r²SCAN+rVV10_structure_of_the_polar_phase": {"cell_A": [[10.285, 0.0, 0.0], [0.0, 9.881, 0.0], [0.042, 0.005, 10.3]], "fractional_positions": {"Hf": "0.9808 0.9895 0.9989; 0.9830 0.9896 0.5007; 0.0126 0.7560 0.2490; 0.9847 0.4896 0.5003; 0.0169 0.2600 0.7499; 0.7349 0.7570 0.4996; 0.7312 0.2594 0.5018; 0.5184 0.7568 0.7538; 0.5125 0.7673 0.2537; 0.4851 0.4916 0.9994; 0.4836 0.4921 0.5003; 0.5158 0.2595 0.7506; 0.2513 0.9829 0.2418; 0.2328 0.7559 0.9974; 0.2389 0.7652 0.4915; 0.2344 0.2595 0.0003", "Zr": "0.0173 0.7578 0.7463; 0.9848 0.4897 0.9997; 0.0186 0.2596 0.2507; 0.7673 0.9915 0.7520; 0.7659 0.9907 0.2532; 0.7319 0.7586 0.0031; 0.7662 0.4893 0.7497; 0.7654 0.4911 0.2516; 0.7334 0.2621 0.0010; 0.4829 0.9883 0.0005; 0.4886 0.9813 0.5142; 0.5249 0.2769 0.2379; 0.2650 0.9900 0.7507; 0.2670 0.4909 0.7486; 0.2673 0.4920 0.2497; 0.2363 0.2585 0.5020", "O": "0.8692 0.8528 0.8753; 0.8822 0.8527 0.6234; 0.8690 0.8514 0.3750; 0.8796 0.8531 0.1261; 0.9375 0.5862 0.8140; 0.8171 0.5861 0.5655; 0.9396 0.5849 0.3191; 0.8168 0.5888 0.0666; 0.8701 0.3525 0.8737; 0.8814 0.3503 0.6244; 0.8691 0.3488 0.3758; 0.8856 0.3525 0.1255; 0.9354 0.0893 0.8200; 0.8149 0.0869 0.5666; 0.9338 0.0895 0.3207; 0.8170 0.0890 0.0714; 0.6192 0.8964 0.8767; 0.6342 0.8906 0.6301; 0.6226 0.8964 0.3812; 0.6277 0.8986 0.1301; 0.6864 0.6614 0.8187; 0.5670 0.6606 0.5699; 0.6845 0.6655 0.3168; 0.5606 0.6673 0.0646; 0.6179 0.3964 0.8725; 0.6309 0.3956 0.6250; 0.6233 0.3999 0.3796; 0.6834 0.1619 0.8175; 0.5649 0.1614 0.5720; 0.6631 0.1521 0.3268; 0.5679 0.1568 0.0716; 0.3687 0.8513 0.8743; 0.3820 0.8475 0.6284; 0.3753 0.8499 0.1209; 0.4364 0.5860 0.8150; 0.3147 0.5896 0.5622; 0.4349 0.5919 0.3205; 0.3140 0.5864 0.0649; 0.3694 0.3517 0.8742; 0.3828 0.3554 0.6244; 0.3748 0.3493 0.3731; 0.3780 0.3549 0.1211; 0.4338 0.0878 0.8208; 0.3210 0.0907 0.5724; 0.3222 0.0939 0.0817; 0.1180 0.8962 0.8734; 0.1341 0.8970 0.6196; 0.1112 0.8949 0.3709; 0.1256 0.8918 0.1197; 0.1861 0.6616 0.8176; 0.0685 0.6622 0.5622; 0.1893 0.6685 0.3110; 0.0648 0.6599 0.0683; 0.1200 0.3947 0.8748; 0.1302 0.3962 0.6251; 0.1216 0.3966 0.3751; 0.1329 0.3944 0.1244; 0.1845 0.1610 0.8212; 0.0671 0.1594 0.5702; 0.1965 0.1592 0.3207; 0.0706 0.1556 0.0716", "N": "0.6305 0.4005 0.1253; 0.3738 0.8876 0.3698"}}, "notes_on_the_results": {"doubts": ["The methods disagree widely on the polar phase's e33, in C/m²: from -0.71 to -0.39.", "In r²SCAN+rVV10, r²SCAN and PBEsol the tetragonal cell has distorted with the cell's own period, and only 54 to 79% of the Hf and Zr that could have eight bonds keep them. That can halve its permittivity. The other methods are in a less distorted form."]}, "run_times": ["one phase's search with PET-MAD, and its r²SCAN+rVV10 relaxations in our DFT code, 6 runs (95 atoms): 848 to 4,438 s each on 8 vCPUs (AMD EPYC).", "one phase's r²SCAN+rVV10 relaxations in our DFT code as a clamped film, with starts and steps from PET-MAD, 3 runs (95 atoms): 300 to 473 s each on 8 vCPUs (Intel Xeon).", "r²SCAN+rVV10 relaxations and responses to fields and strains, for 3 phases, in our DFT code (95 atoms): 2,760 s on 16 vCPUs (AMD EPYC).", "the phases relaxed again in r²SCAN, in our DFT code, with steps from PET-MAD (95 atoms): 194 s on 8 vCPUs (AMD EPYC).", "r²SCAN relaxations and responses to fields and strains, for 3 phases, in our DFT code (95 atoms): 2,692 s on 16 vCPUs (AMD EPYC 9755).", "the phases relaxed again in PBEsol, in our DFT code, with steps from PET-MAD (95 atoms): 274 s on 8 vCPUs (Intel Xeon).", "PBEsol relaxations and responses to fields and strains, for 3 phases, in our DFT code (95 atoms): 1,247 s on 16 vCPUs (AMD EPYC).", "the phases relaxed again in LDA, in our DFT code, with steps from PET-MAD (95 atoms): 377 s on 8 vCPUs (AMD EPYC).", "LDA relaxations and responses to fields and strains, for 3 phases, in our DFT code (95 atoms): 1,684 s on 16 vCPUs (Intel Xeon).", "HSE06 single points in our DFT code, with a search for lower electronic states (95 atoms): 29 s on one H100."]}